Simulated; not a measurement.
{"formula": "KSrFeCmO6", "space_group": "F-43m", "property": "plasma frequency and Fermi velocity", "method": {"name": "r²SCAN+U (U = 2.5 eV on Fe)", "program": "The DFT code and BoltzTraP2 26.3.1", "known_error": "In our tests on 28 metals, its plasma frequencies missed the measured ones by 13% in the median and were mostly too high, most of all in the magnets Fe and FeSn, at 1.7 and 2.6 times the measured."}, "notes": ["BoltzTraP2 interpolated the bands from 145 irreducible k-points. The sums over the Fermi surface are at 300 K, without spin–orbit coupling. The plasma frequency is Drude's, unscreened. All electrons are taken to have one mean free path λ, which isn't calculated. Correlations that make electrons heavier are left out.", "In reality an actinide's 5f bands are much changed by spin–orbit coupling and by correlation, which are left out, so these figures are only a rough guide wherever those bands reach the Fermi level.", "These figures depend on the U, and this method can leave a real Mott insulator metallic.", "These are the figures of the magnetic order that is given, and can change much with that order.", "The remaining notes are on the crystal's structure and ground state.", "Nearly all the compounds of Cm from which the hull is built are copies of like elements' compounds, so a missing competing phase is likelier than usual.", "The ground state's two gaps alone don't show whether spin–orbit coupling has inverted the bands.", "r²SCAN+U can choose the wrong magnetic order, or give one to a crystal that really has none."], "caution": "Some of these results are doubtful; see the notes after them.", "structure": {"cell": {"a": 8.088}, "sites": [["K", "4a", 0, 0, 0], ["Sr", "4b", 0.5, 0.5, 0.5], ["Fe", "4c", 0.25, 0.25, 0.25], ["Cm", "4d", 0.75, 0.75, 0.75], ["O", "24g", 0.0085, 0.25, 0.25]], "relaxed_in": "r²SCAN+U (U = 2.5 eV on Fe)", "starting_structure": "a guess, made by putting other elements into another crystal's structure, with its cell estimated from like compounds, by learned potentials and a fit to DFT's volumes"}, "values": {"plasma_frequency_eV": 0.27, "rms_fermi_velocity_1e5_m_per_s": 1.21, "resistivity_times_mean_free_path_1e-16_ohm_m2": 934, "spin_polarisation_of_current_percent": 100}, "ground_state": {"method": "r²SCAN+U", "program": "dft", "energy_above_hull_meV_per_atom": 78, "magnetic_order": "ferromagnetic"}, "notes_on_the_results": {"notes": ["The mean plasma frequency is 0.27 eV for the majority spin and 0.00 eV for the minority spin, which add in squares. In these sums the two spins have 0.02 and 0.00 states per eV and atom. With one relaxation time, the current's spin polarisation is 100%, in favour of the majority spin.", "In this method it has few carriers, whose number rests on a slight overlap of the bands, so these figures are only rough.", "The remaining notes are on the crystal's structure and ground state.", "The Fe ions lie on a symmetry axis and, by a rough count from the net moment, may have their d level partly filled, and no run started from a Jahn–Teller distortion that alternates from ion to ion. So r²SCAN+U could have missed a gap that needs such a distortion, or an order of the orbitals or charges.", "The crystal comes out as a metal with its U, which suits insulators: a U favours moments, and an order of charges or orbitals that would open a gap can be missed."]}, "run_times": {"this_property": ["r²SCAN+U single point with band energies (10 atoms, 9×9×9 k-mesh, bands at 29 k-points, spin-polarised): 85 s on 4 vCPUs (Intel Xeon).", "r²SCAN+U single point with band energies, 4 runs (10 atoms, 9×9×9 k-mesh, spin-polarised): from 34 s (bands at 72 k-points) to 94 s (bands at 320 k-points) on 16 vCPUs (Intel Xeon), summing to 4.2 min.", "BoltzTraP2, band interpolation and Boltzmann transport, 3 runs (10 atoms, 7 bands): from 4 s (29 irreducible k-points) to 6 s (72 irreducible k-points) on 4 vCPUs (AMD EPYC), summing to 14 s.", "Together these used 74 vCPU-minutes."]}}